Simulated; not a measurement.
{"formula": "C8H12ClNO6", "space_group": "P-1", "property": "band gap", "method": {"name": "HSE06, without phonons or spin–orbit coupling, but for the values that name the coupling", "program": "dft", "known_error": "In our tests on crystals of molecules or rare-gas atoms, HSE06's gap was 2 to 4.6 eV narrower than our G₀W₀'s and 3.8 narrower than one measured band gap, though 0.3 above one edge of absorption."}, "notes": ["HSE06's band edges were sought on its k-mesh, at points where the ground state's bands lie at or near their edges, and where its own levels pointed to a narrower gap. So a place that symmetry doesn't fix is usually taken from those bands, and is only rough.", "Coordinates of k are in the reciprocal axes of the conventional cell."], "values": {"band_gap_eV": 5.03, "gap_type": "indirect, but nearly direct", "valence_top_at": "zone-boundary point k = (0.5, 0, −0.5)", "conduction_bottom_at": "zone-boundary point k = (0.5, −0.5, 0.5)", "least_direct_gap_eV": 5.06, "least_direct_gap_at": "near k = (0.43, 0.23, −0.47)", "band_gap_with_spin_orbit_eV": 5.03}, "structure": {"cell": {"a": 7.364, "b": 8.09, "c": 8.897, "alpha": 107.63, "beta": 94.64, "gamma": 103.4}, "sites": [["C", "2i", 0.0279, 0.199, 0.1879], ["C", "2i", 0.0544, 0.2311, 0.0461], ["C", "2i", 0.1697, 0.158, 0.2726], ["C", "2i", 0.2214, 0.2202, 0.9848], ["C", "2i", 0.2471, 0.2532, 0.8292], ["C", "2i", 0.2369, 0.4424, 0.8418], ["C", "2i", 0.3346, 0.143, 0.2111], ["C", "2i", 0.36, 0.1742, 0.0675], ["H", "2i", 0.0606, 0.7441, 0.0203], ["H", "2i", 0.1355, 0.1565, 0.7329], ["H", "2i", 0.0976, 0.459, 0.863], ["H", "2i", 0.1454, 0.8411, 0.6673], ["H", "2i", 0.1927, 0.3757, 0.5929], ["H", "2i", 0.2088, 0.0602, 0.4434], ["H", "2i", 0.2242, 0.594, 0.6926], ["H", "2i", 0.3426, 0.5444, 0.9382], ["H", "2i", 0.3825, 0.2336, 0.797], ["H", "2i", 0.4082, 0.5022, 0.6778], ["H", "2i", 0.4411, 0.1047, 0.2745], ["H", "2i", 0.4871, 0.1575, 0.0178], ["O", "2i", 0.1153, 0.5945, 0.4062], ["O", "2i", 0.1396, 0.7968, 0.7577], ["O", "2i", 0.1319, 0.1328, 0.4137], ["O", "2i", 0.2946, 0.8992, 0.5095], ["O", "2i", 0.2704, 0.7343, 0.2346], ["O", "2i", 0.4478, 0.6676, 0.4329], ["N", "2i", 0.2689, 0.4818, 0.691], ["Cl", "2i", 0.2814, 0.7218, 0.3929]], "relaxed_in": "r²SCAN+rVV10", "starting_structure": "a measured one from the Crystallography Open Database"}, "ground_state": {"method": "r²SCAN+rVV10", "program": "dft", "energy_above_hull_meV_per_atom": 452, "band_gap_eV": 4.2, "magnetic_order": "none"}, "notes_on_the_results": {"notes": ["Spin–orbit coupling doesn't change the gap in r²SCAN on this structure, and so is taken not to change HSE06's.", "The remaining notes are on the crystal's structure and ground state.", "Its volume ends 5% smaller than in the measured structure from which it began. The calculation leaves out thermal and zero-point expansion."]}, "run_times": {"this_property": ["HSE06 single point with band energies (56 atoms, 18 k-points, bands at 8 k-points): 20 s on 16 vCPUs (AMD EPYC).", "r²SCAN single point, 2 runs (56 atoms): 4 s (3×3×3 k-mesh) and 36 s (96 k-points) on 16 vCPUs.", "r²SCAN single point with band energies, 2 runs (56 atoms, 3×3×3 k-mesh): 10 s (bands at 70 k-points) and 45 s (bands at 107 k-points) on 16 vCPUs.", "r²SCAN+SOC single point with band energies (56 atoms, 3×3×3 k-mesh, with a search for the band edges over many further k-points): 4.4 min on 16 vCPUs (Intel Xeon).", "Together these used 1.7 vCPU-hours.", "Of these, the runs added for a study of the band edges with spin–orbit coupling (methods run: r²SCAN, r²SCAN+SOC) used 95 vCPU-minutes.", "A calculation may also rest on runs that weren't added for it."]}}